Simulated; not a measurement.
{"formula": "Mn3Cr2V(PO4)6", "space_group": "P1", "property": "relaxed structure and formation energy", "method": {"name": "r²SCAN+U (U = 1.7 eV on Mn, 1 eV on Cr and 1 eV on V)", "program": "dft", "known_error": "On oxides and halides with a U in our tests, it missed measured formation enthalpies by 0.03 eV per atom and volumes by 1% on average. Its competing phases and elements may have used any of our builds. Put on one zero, their energies agreed within 0.13 meV per atom in nine of ten, but about one magnetic run in fifty ended in another state."}, "notes": ["DFT took every step of the relaxation. No distortion of lower symmetry was looked for, except any that an order of spins or orbitals brings, so the crystal may be unstable against one.", "The hull is built from a list of measured and predicted phases of these elements, in the same method. Most of those were relaxed by a learned potential and then loosely by DFT, which in a few left the potential's cell as it was.", "The energies of the metals with a U, and of O₂, F₂ and Cl₂, each have a shift that is fitted to measured formation enthalpies.", "A label such as Mn1 counts that element's sites, in the structure's order.", "The formation energy is relative to Mn's fitted energy, Cr's fitted energy, V's fitted energy, black P (measured enthalpies usually start from red P or else from white P, which lies higher) and O₂'s fitted energy.", "In our tests on oxides, the gap in r²SCAN with a U missed measured ones by 0.5 eV on average, and was about as often too wide as too narrow.", "r²SCAN+U can choose the wrong magnetic order, or give one to a crystal that really has none."], "caution": "Some of these results are doubtful; see the notes after them.", "values": {"formation_energy_eV_per_atom": -2.341, "energy_above_hull_meV_per_atom": 90, "band_gap_eV": 0.23, "gap_is_direct": false, "least_direct_gap_eV": 0.51, "density_g_per_cm3": 3.49, "volume_Å3_per_atom": 11.77, "magnetic_order": "ferrimagnetic", "kind_of_order_is_decided_in_this_method": false, "net_moment_μB_per_formula_unit": 4.0, "dimensions_of_bonding": 3, "is_polar": true, "nearest_neighbours_Å": {"P–O": 1.49, "V–O": 1.82, "Mn–O": 1.86, "Cr–O": 1.97}, "neighbours": {"Mn1 and Mn3": "6 O at 1.86 to 2.24 Å [MnO₆ octahedron, uneven bonds, angles 74 to 105°]", "Mn2": "6 O at 2.01 to 2.28 Å [MnO₆ octahedron, uneven bonds, angles 71 to 111°]", "Cr1": "6 O at 1.97 to 2.07 Å [CrO₆ octahedron, angles 74 to 103°]", "Cr2": "6 O at 2.00 to 2.12 Å", "V": "6 O at 1.82 to 2.02 Å [VO₆ octahedron, uneven bonds, angles 75 to 102°]", "P1, P2, P3, P4, P5 and P6": "4 O at 1.49 to 1.59 Å", "O1, O4, O5, O8, O9, O13, O17, O20 and O24": "1 P at 1.49 to 1.52 Å and 1 Mn at 1.86 to 2.04 Å (P–O–Mn 135 to 154°)", "O2, O3, O6, O10, O11 and O22": "1 P at 1.53 to 1.57 Å, 1 Cr at 1.97 to 2.12 Å and 1 Mn at 2.03 to 2.24 Å", "O7": "1 P at 1.53 Å, 1 Cr at 2.03 Å and 1 Mn at 2.28 Å", "O12, O16 and O21": "1 P at 1.53 to 1.55 Å and 1 V at 1.82 to 1.87 Å (P–O–V 150 to 155°)", "O14 and O18": "1 P at 1.58 to 1.59 Å, 1 Mn at 1.95 to 1.96 Å and 1 Cr at 2.07 to 2.11 Å", "O15, O19 and O23": "1 P at 1.59 Å, 1 V at 2.00 to 2.02 Å and 1 Cr at 2.04 to 2.08 Å"}, "shortest_distances_of_other_pairs_Å": {"Mn–Cr": 2.87, "Cr–V": 2.9}, "lowest_mixture_of_other_formulas": [{"formula": "CrPO4", "space_group": "Imma", "share_of_atoms": 0.333, "formation_energy_eV_per_atom": -2.47, "structure_is_from": "the Materials Project"}, {"formula": "Mn2P2O7", "space_group": "C2/m", "share_of_atoms": 0.306, "formation_energy_eV_per_atom": -2.459}, {"formula": "VO(PO4)", "space_group": "P4/n", "share_of_atoms": 0.194, "formation_energy_eV_per_atom": -2.397, "structure_is_from": "the Materials Project"}, {"formula": "MnPO4", "space_group": "P2_1/c", "share_of_atoms": 0.167, "formation_energy_eV_per_atom": -2.34, "structure_is_by_analogy": true}], "energy_above_that_mixture_meV_per_atom": 90}, "structure": {"cell": {"a": 8.243, "b": 8.24, "c": 8.383, "alpha": 62.35, "beta": 62.2, "gamma": 62.45}, "sites": [["Mn", "1a", 0, 0, 0], ["Mn", "1a", 0.206, 0.2049, 0.2073], ["Mn", "1a", 0.5073, 0.4904, 0.498], ["Cr", "1a", 0.3552, 0.3525, 0.3562], ["Cr", "1a", 0.8585, 0.847, 0.8536], ["V", "1a", 0.7056, 0.7042, 0.7131], ["P", "1a", 0.1102, 0.4051, 0.8018], ["P", "1a", 0.3111, 0.8927, 0.6028], ["P", "1a", 0.4037, 0.8001, 0.104], ["P", "1a", 0.6095, 0.2982, 0.9088], ["P", "1a", 0.8052, 0.1025, 0.4166], ["P", "1a", 0.9024, 0.6066, 0.307], ["O", "1a", 0.0411, 0.2434, 0.8451], ["O", "1a", 0.1033, 0.4567, 0.306], ["O", "1a", 0.1067, 0.9023, 0.7501], ["O", "1a", 0.1752, 0.3845, 0.9503], ["O", "1a", 0.2433, 0.8565, 0.0283], ["O", "1a", 0.2627, 0.4213, 0.5977], ["O", "1a", 0.3104, 0.0941, 0.4586], ["O", "1a", 0.3664, 0.7352, 0.5243], ["O", "1a", 0.3824, 0.9457, 0.1758], ["O", "1a", 0.415, 0.5949, 0.2486], ["O", "1a", 0.4637, 0.2965, 0.1079], ["O", "1a", 0.4621, 0.8363, 0.6947], ["O", "1a", 0.5397, 0.3281, 0.7591], ["O", "1a", 0.5987, 0.2605, 0.4285], ["O", "1a", 0.6099, 0.7773, 0.9454], ["O", "1a", 0.6934, 0.4602, 0.8462], ["O", "1a", 0.75, 0.533, 0.3363], ["O", "1a", 0.772, 0.0957, 0.924], ["O", "1a", 0.7767, 0.9417, 0.6194], ["O", "1a", 0.8496, 0.0355, 0.2586], ["O", "1a", 0.8381, 0.688, 0.4661], ["O", "1a", 0.9229, 0.7606, 0.1034], ["O", "1a", 0.9477, 0.6091, 0.7787], ["O", "1a", 0.9516, 0.1703, 0.4024]], "relaxed_in": "r²SCAN+U (U = 1.7 eV on Mn, 1 eV on Cr and 1 eV on V)", "before_relaxation": {"source": "a calculated one from the Materials Project", "space_group": "P1", "cell": {"a": 8.397, "b": 8.408, "c": 8.539, "alpha": 61.76, "beta": 61.69, "gamma": 61.99}, "sites": [["Mn", "1a", 0, 0, 0], ["Mn", "1a", 0.2106, 0.2037, 0.2055], ["Mn", "1a", 0.5049, 0.4915, 0.5004], ["Cr", "1a", 0.356, 0.3522, 0.3549], ["Cr", "1a", 0.8581, 0.847, 0.8527], ["V", "1a", 0.7082, 0.7053, 0.7105], ["P", "1a", 0.1099, 0.4038, 0.8017], ["P", "1a", 0.3105, 0.8933, 0.6032], ["P", "1a", 0.4031, 0.7996, 0.1028], ["P", "1a", 0.6099, 0.2998, 0.9079], ["P", "1a", 0.804, 0.1024, 0.4098], ["P", "1a", 0.9026, 0.6042, 0.309], ["O", "1a", 0.0405, 0.2461, 0.8419], ["O", "1a", 0.1031, 0.4547, 0.304], ["O", "1a", 0.1072, 0.9048, 0.7537], ["O", "1a", 0.1747, 0.3808, 0.949], ["O", "1a", 0.2438, 0.8521, 0.0297], ["O", "1a", 0.2635, 0.4217, 0.598], ["O", "1a", 0.3081, 0.0939, 0.4575], ["O", "1a", 0.3596, 0.7388, 0.527], ["O", "1a", 0.381, 0.9441, 0.1729], ["O", "1a", 0.4179, 0.595, 0.248], ["O", "1a", 0.463, 0.2956, 0.1067], ["O", "1a", 0.4636, 0.8374, 0.69], ["O", "1a", 0.5402, 0.3292, 0.7604], ["O", "1a", 0.5986, 0.2596, 0.4276], ["O", "1a", 0.6079, 0.779, 0.942], ["O", "1a", 0.6908, 0.461, 0.847], ["O", "1a", 0.75, 0.5289, 0.3466], ["O", "1a", 0.7718, 0.0978, 0.9232], ["O", "1a", 0.7798, 0.9414, 0.6131], ["O", "1a", 0.8408, 0.0344, 0.2574], ["O", "1a", 0.8444, 0.684, 0.4658], ["O", "1a", 0.918, 0.7588, 0.1068], ["O", "1a", 0.9472, 0.6073, 0.779], ["O", "1a", 0.9531, 0.1692, 0.3864]]}}, "notes_on_the_results": {"notes": ["Through its 6 O, each Mn shares a face with 1 Cr, and corners with 6 P. Through its 6 O, Cr1 shares faces with 2 Mn, and corners with 6 P. Through its 6 O, Cr2 shares faces with 1 Mn and 1 V, and corners with 6 P. Through its 6 O, V shares a face with 1 Cr, and corners with 6 P. Through its 4 O, each P shares corners with 3 Mn, 2 Cr and 1 V.", "Started from a learned potential's guess instead, DFT ends with 8 of the 36 atoms over 0.15 Å from the places that are given, by up to 0.25 Å for O, and with other spins. That is 8 meV lower for all 36 atoms together, though on another k-mesh.", "No other structure of this formula was found to lie lower.", "The magnetic order is undecided, since the lowest states are too close to rank with confidence.", "The gap depends on the order: in r²SCAN+U and on the same k-points, another state, with opposed spins and no net moment, has a gap that is 0.14 eV wider.", "Occupations of the d shells' natural orbitals, out of 1 for each spin, with U = 1 eV on Cr and 1.7 eV on Mn and 1 eV on V: Mn1, majority 0.99 × 3, 0.98, 0.40 and minority 0.22, 0.14, 0.09, 0.07, 0.06; Mn2, majority 1.00, 0.99 × 2, 0.97 × 2 and minority 0.09, 0.08, 0.03 × 3; Mn3, majority 0.99 × 3, 0.98, 0.41 and minority 0.22, 0.14, 0.09, 0.07, 0.06; Cr1, majority 0.98, 0.97 × 2, 0.28, 0.27 and minority 0.21, 0.20, 0.08 × 2, 0.07. Other sites are left out.", "The electrons with a U may settle in several states, and this is the lowest that a search found in this cell.", "The band gap runs from the top of the valence bands at the zone-boundary point k = (0, 0.5, 0.5) in the majority spin to the bottom of the conduction bands at the zone-boundary point k = (0.5, 0.5, 0) in the other. The least direct gap within one spin lies at the zone-boundary point k = (0, 0.5, 0.5). Here k is in the reciprocal axes of the conventional cell."]}, "run_times": {"relaxation_and_ground_state": ["The learned potential PET-OMat, first guess at the structure, which DFT may not use (36 atoms): 23 s on 4 vCPUs (AMD EPYC).", "r²SCAN+U single point, 159 runs (spin-polarised): from 24 s (72 atoms, 8 k-points, light settings) to 9.9 min (72 atoms, 90 k-points) on 16 vCPUs, summing to 4.1 h.", "r²SCAN+U search for the lowest filling of the orbitals, 3 runs (36 atoms, 8 k-points, spin-polarised, light settings): 2.3 to 7.2 min each on 4 vCPUs (Intel Xeon), summing to 16 min.", "r²SCAN+U search for the lowest filling of the orbitals (72 atoms, 4 k-points, spin-polarised, light settings): 92 s on 16 vCPUs (Intel Xeon).", "r²SCAN+U relaxation, 20 runs (spin-polarised): from 2.9 min (36 atoms, 48 k-points, 9 steps) to 10 min (72 atoms, 24 k-points, 16 steps) on 16 vCPUs (Intel Xeon), summing to 2.0 h.", "r²SCAN+U single point with band energies, 3 runs (36 atoms, 120 k-points, spin-polarised): from 2.5 min (bands at 59 k-points) to 7.7 min (bands at 231 k-points) on 16 vCPUs (Intel Xeon), summing to 14 min.", "Together these used 104 vCPU-hours."]}}